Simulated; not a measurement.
{"formula": "Na2In2GeS6", "space_group": "Cc", "property": "the gap's shift by zero-point motion and by warming, and its slope", "method": {"name": "the gap with temperature, starting from the crystal as relaxed in r²SCAN+rVV10", "program": "VASP 6.6.1; our DFT code; the learned potential PET-OMAD", "settings": {"functional": "r2SCAN"}, "run_in": "r²SCAN", "in_general": "Second-order perturbation theory (Allen, Heine and Cardona, non-adiabatic) shifts the ground state's band edges by PBEsol's or r²SCAN's harmonic phonons, corrected for long polar waves. Thermal expansion comes from a learned potential, which relaxes the crystal itself, and its effect from the ground state's method. Anharmonicity, spin–orbit coupling and excitons are omitted. PBE's zero-point shifts mostly lie within 25% of measured ones (Miglio and others, 2020), and slopes are usually too gentle. A run that names no functional takes r²SCAN where the tool allows that for the crystal, and otherwise PBEsol. In our tests on 15 crystals, r²SCAN's zero-point shifts were 40% over measured ones at the median. PBEsol's shifts are ABINIT's or Quantum ESPRESSO 7.5's, with our own pseudopotentials. r²SCAN's are VASP's, from displaced supercells. Our scripts join the sums and work out α, the expansion, supercells' force constants and, outside ABINIT, the longest waves."}, "values": {"zero-point_shift_of_the_gap_with_r²SCAN's_phonons_in_meV": null, "shift_of_the_gap_at_300_K_from_the_static_crystal's_with_r²SCAN's_phonons_in_meV": null, "change_of_the_gap_with_temperature_near_300_K_with_r²SCAN's_phonons_in_meV/K": null, "change_of_the_gap_with_temperature_near_300_K_at_a_fixed_lattice_with_r²SCAN's_phonons_in_meV/K": -1.083, "zero-point_shift_of_the_gap_at_a_fixed_lattice_with_r²SCAN's_phonons_in_meV": -217, "shift_of_the_gap_at_300_K_at_a_fixed_lattice_with_r²SCAN's_phonons_in_meV": -446, "band_gap_at_300_K_with_r²SCAN's_phonons_in_eV": null, "Fröhlich_coupling_α_of_the_more_strongly_coupled_carrier_with_r²SCAN's_phonons": 3.5}, "structure": {"cell": {"a": 12.164, "b": 7.771, "c": 12.294, "beta": 109.05}, "sites": [["Na", "4a", 0, 0.0754, 0], ["Na", "4a", 0.2203, 0.3023, 0.6684], ["In", "4a", 0.0396, 0.4184, 0.3131], ["In", "4a", 0.3543, 0.0649, 0.0073], ["Ge", "4a", 0.2927, 0.2241, 0.2538], ["S", "4a", 0.02, 0.2758, 0.4832], ["S", "4a", 0.2156, 0.0022, 0.8099], ["S", "4a", 0.2173, 0.2526, 0.0655], ["S", "4a", 0.251, 0.4558, 0.3399], ["S", "4a", 0.4169, 0.1965, 0.626], ["S", "4a", 0.4843, 0.2294, 0.3021]], "relaxed_in": "r²SCAN+rVV10", "starting_structure": "a measured one from the Crystallography Open Database"}, "notes_on_the_results": {"notes": ["The gap with temperature, by the non-adiabatic theory of Allen, Heine and Cardona in VASP, with r²SCAN's electrons and harmonic phonons in the ground state's own cell. Relaxed again in this calculation, the atoms move by up to 0.01 Å. Between the ground state's band edges this calculation has a gap of 2.77 eV.", "At a fixed lattice, zero-point motion moves the valence edge (at Γ) by +130 meV and the conduction edge (at Γ) by −87, and so the gap by −217. At 300 K these are +282, −164 and −446 meV.", "For comparison, the long-range field of polar phonons alone would bind a hole by 98 meV (α = 3.5, with ⟨√m⟩² = 2.1 electron masses), and an electron by 48 meV (α = 1.7, with ⟨√m⟩² = 0.52 electron masses). That is Fröhlich's αħω, with ε∞ = 4.4, ε₀ = 8.1 and a mean polar phonon of 28 meV. The Born charges and ε∞ are by perturbation theory in our DFT code, with r²SCAN.", "The phonons' mean energy is 25 meV. The atoms' root mean square displacements along one axis at 0 and 300 K are, in pm: Na 8.1 and 19.8; S 5.9 and 14.1; Ge 4.3 and 11.3; In 4.5 and 13.2.", "The thermal expansion is left out, since in the learned potential PET-OMAD, which relaxes the structure in place of DFT, some modes change so steeply with strain that the approximation fails by 300 K, as it does near a soft mode or in a very anharmonic crystal. Taken at face value it gives a mean linear coefficient of 23.4 × 10⁻⁶/K.", "Without the expansion there are no totals. At a fixed lattice, the gap changes by −1.083 meV/K near 300 K.", "The phonons were calculated in one supercell, of 66 atoms and with one wave vector for its electrons, and interpolated to a mesh of 10×10×6, with a correction for longer polar waves. Halving that mesh moves the shifts at 0 and 300 K by 25 and 3 meV, and the slope by 0.13 meV/K. The sum's broadening, of 20 meV, makes the polar phonons' part of the slope a tenth or two too steep. The interpolation has the atoms' dipoles but not their quadrupoles, which overstates the piezoelectric coupling to sound, and can steepen the gap's fall by a few hundredths of a meV/K. Na moves so far that anharmonicity, which is left out, probably matters at 300 K."]}, "run_times": {"this_calculation": ["Our DFT code, r²SCAN single point (22 atoms, 30 k-points): 63 s on 4 vCPUs (Intel Xeon).", "Our DFT code, r²SCAN DFPT permittivity and Born charges with their ground state (22 atoms, 30 k-points, further k-points of its own for the field's response): 2.6 min on 4 vCPUs (AMD EPYC).", "The learned potential PET-OMAD, relaxation, and quasi-harmonic phonons in supercells (22-atom unit cell): 2.8 min on 16 vCPUs (AMD EPYC).", "Our DFT code, r²SCAN+rVV10 single point with band energies, 3 runs (22 atoms, 24 k-points): from 6 s (bands at 6 k-points) to 8 s (bands at 5 k-points) on 16 vCPUs (AMD EPYC), summing to 21 s."]}}